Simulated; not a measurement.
{"formula": "GeB3", "space_group": "Imma", "property": "shifts of the vibrations at Γ with pressure", "method": {"name": "harmonic modes at Γ, from force constants by perturbation theory in r²SCAN, in cells with 2% less and more volume, with the shape and atoms relaxed", "program": "The DFT code, with our own scripts for the modes and their slopes", "known_error": "In our tests on 14 insulators without moments, half of 62 measured slopes, all under 10 cm⁻¹ per GPa, were met within 0.4, and nine in ten within 1.1."}, "notes": ["A Grüneisen parameter is −d ln ν/d ln V, and a slope is that times the frequency over the bulk modulus, both at zero pressure and 0 K.", "In our tests, two codes' Grüneisen parameters differed by up to 0.15 for lines above 170 cm⁻¹, and mostly by up to 0.4 for those from 90 to 150, and none under 90 was compared. For a line near 90 cm⁻¹ that pressure softens fast, they were −5.9 and −4.4.", "Polar modes are taken at their transverse frequencies.", "The remaining notes are on the crystal's structure and ground state.", "The gap in r²SCAN is typically 20 to 30% too narrow, by our tests."], "structure": {"cell": {"a": 8.471, "b": 12.801, "c": 6.273}, "sites": [["Ge", "8h", 0, 0.1521, 0.0037], ["Ge", "8i", 0.2262, 0.25, 0.5595], ["B", "8h", 0, 0.0673, 0.7254], ["B", "8h", 0, 0.072, 0.2803], ["B", "16j", 0.1086, 0.1099, 0.5031], ["B", "16j", 0.1749, 0.0015, 0.3449]], "relaxed_in": "r²SCAN", "starting_structure": "a guess, made by putting other elements into another crystal's structure, and relaxing or resizing it with learned potentials"}, "values": {"highest_mode_slope_cm-1_per_GPa": 8.0, "highest_mode_gruneisen_parameter": 1.16, "least_gruneisen_parameter_of_modes_from_50_cm-1": -0.58, "modes": [{"frequency_cm-1": 118, "symmetry": "B1g", "allowed_in": "Raman", "gruneisen_parameter": 1.6, "slope_cm-1_per_GPa": 1.2, "kinetic_energy_and_motion": "Ge 99%"}, {"frequency_cm-1": 118, "symmetry": "B3u", "allowed_in": "infrared", "gruneisen_parameter": -0.2, "slope_cm-1_per_GPa": -0.1, "kinetic_energy_and_motion": "Ge 98%"}, {"frequency_cm-1": 119, "symmetry": "Au", "allowed_in": "neither Raman nor infrared", "gruneisen_parameter": 1.6, "slope_cm-1_per_GPa": 1.2, "kinetic_energy_and_motion": "Ge 99%"}, {"frequency_cm-1": 140, "symmetry": "B2g", "allowed_in": "Raman", "gruneisen_parameter": 0.3, "slope_cm-1_per_GPa": 0.3, "kinetic_energy_and_motion": "Ge 99%"}, {"frequency_cm-1": 143, "symmetry": "B1u", "allowed_in": "infrared", "gruneisen_parameter": 1.3, "slope_cm-1_per_GPa": 1.2, "kinetic_energy_and_motion": "Ge 94%"}, {"frequency_cm-1": 151, "symmetry": "B1u", "allowed_in": "infrared", "gruneisen_parameter": -0.2, "slope_cm-1_per_GPa": -0.2, "kinetic_energy_and_motion": "Ge 88%"}, {"frequency_cm-1": 158, "symmetry": "B3g", "allowed_in": "Raman", "gruneisen_parameter": 0.7, "slope_cm-1_per_GPa": 0.8, "kinetic_energy_and_motion": "Ge 98%"}, {"frequency_cm-1": 169, "symmetry": "B2u", "allowed_in": "infrared", "gruneisen_parameter": 0.4, "slope_cm-1_per_GPa": 0.4, "kinetic_energy_and_motion": "Ge 77%, B 23%"}, {"frequency_cm-1": 171, "symmetry": "Ag", "allowed_in": "Raman", "gruneisen_parameter": 1.35, "slope_cm-1_per_GPa": 1.5, "kinetic_energy_and_motion": "Ge 98%"}, {"frequency_cm-1": 180, "symmetry": "B2u", "allowed_in": "infrared", "gruneisen_parameter": 1.14, "slope_cm-1_per_GPa": 1.4, "kinetic_energy_and_motion": "Ge 95%"}, {"frequency_cm-1": 194, "symmetry": "B2g", "allowed_in": "Raman", "gruneisen_parameter": 2.3, "slope_cm-1_per_GPa": 2.9, "kinetic_energy_and_motion": "Ge 90%"}, {"frequency_cm-1": 205, "symmetry": "B3u", "allowed_in": "infrared", "gruneisen_parameter": 1.87, "slope_cm-1_per_GPa": 2.5, "kinetic_energy_and_motion": "Ge 95%"}, {"frequency_cm-1": 210, "symmetry": "Ag", "allowed_in": "Raman", "gruneisen_parameter": 0.77, "slope_cm-1_per_GPa": 1.1, "kinetic_energy_and_motion": "Ge 91%"}, {"frequency_cm-1": 211, "symmetry": "Au", "allowed_in": "neither Raman nor infrared", "gruneisen_parameter": 1.13, "slope_cm-1_per_GPa": 1.6, "kinetic_energy_and_motion": "Ge 91%"}, {"frequency_cm-1": 215, "symmetry": "B3g", "allowed_in": "Raman", "gruneisen_parameter": 0.66, "slope_cm-1_per_GPa": 0.9, "kinetic_energy_and_motion": "Ge 91%"}, {"frequency_cm-1": 227, "symmetry": "B1g", "allowed_in": "Raman", "gruneisen_parameter": 1.06, "slope_cm-1_per_GPa": 1.6, "kinetic_energy_and_motion": "Ge 94%"}, {"frequency_cm-1": 232, "symmetry": "B3g", "allowed_in": "Raman", "gruneisen_parameter": 0.98, "slope_cm-1_per_GPa": 1.5, "kinetic_energy_and_motion": "Ge 97%"}, {"frequency_cm-1": 251, "symmetry": "B3u", "allowed_in": "infrared", "gruneisen_parameter": 0.74, "slope_cm-1_per_GPa": 1.2, "kinetic_energy_and_motion": "B 63%, Ge 37%"}, {"frequency_cm-1": 255, "symmetry": "Ag", "allowed_in": "Raman", "gruneisen_parameter": 0.65, "slope_cm-1_per_GPa": 1.1, "kinetic_energy_and_motion": "Ge 86%"}, {"frequency_cm-1": 258, "symmetry": "B1g", "allowed_in": "Raman", "gruneisen_parameter": -0.58, "slope_cm-1_per_GPa": -1.0, "kinetic_energy_and_motion": "B 100%"}, {"frequency_cm-1": 269, "symmetry": "B1u", "allowed_in": "infrared", "gruneisen_parameter": 1.49, "slope_cm-1_per_GPa": 2.6, "kinetic_energy_and_motion": "Ge 95%"}, {"frequency_cm-1": 270, "symmetry": "B2g", "allowed_in": "Raman", "gruneisen_parameter": 0.53, "slope_cm-1_per_GPa": 0.9, "kinetic_energy_and_motion": "Ge 96%"}, {"frequency_cm-1": 279, "symmetry": "Ag", "allowed_in": "Raman", "gruneisen_parameter": 1.23, "slope_cm-1_per_GPa": 2.3, "kinetic_energy_and_motion": "Ge 98%"}, {"frequency_cm-1": 321, "symmetry": "B2g", "allowed_in": "Raman", "gruneisen_parameter": -0.09, "slope_cm-1_per_GPa": -0.2, "kinetic_energy_and_motion": "B 87%"}, {"frequency_cm-1": 344, "symmetry": "Ag", "allowed_in": "Raman", "gruneisen_parameter": -0.19, "slope_cm-1_per_GPa": -0.4, "kinetic_energy_and_motion": "B 82%, Ge 18%"}, {"frequency_cm-1": 358, "symmetry": "B1u", "allowed_in": "infrared", "gruneisen_parameter": 1.02, "slope_cm-1_per_GPa": 2.4, "kinetic_energy_and_motion": "B 60%, Ge 40%"}, {"frequency_cm-1": 373, "symmetry": "B2u", "allowed_in": "infrared", "gruneisen_parameter": 1.12, "slope_cm-1_per_GPa": 2.8, "kinetic_energy_and_motion": "B 67%, Ge 33%"}, {"frequency_cm-1": 392, "symmetry": "B3g", "allowed_in": "Raman", "gruneisen_parameter": -0.1, "slope_cm-1_per_GPa": -0.3, "kinetic_energy_and_motion": "B 97%"}, {"frequency_cm-1": 418, "symmetry": "Au", "allowed_in": "neither Raman nor infrared", "gruneisen_parameter": 0.89, "slope_cm-1_per_GPa": 2.5, "kinetic_energy_and_motion": "B 93%"}, {"frequency_cm-1": 436, "symmetry": "B1g", "allowed_in": "Raman", "gruneisen_parameter": 0.07, "slope_cm-1_per_GPa": 0.2, "kinetic_energy_and_motion": "B 99%"}, {"frequency_cm-1": 438, "symmetry": "B1u", "allowed_in": "infrared", "gruneisen_parameter": 0.98, "slope_cm-1_per_GPa": 2.8, "kinetic_energy_and_motion": "B 91%"}, {"frequency_cm-1": 447, "symmetry": "B3u", "allowed_in": "infrared", "gruneisen_parameter": 1.42, "slope_cm-1_per_GPa": 4.2, "kinetic_energy_and_motion": "B 100%"}, {"frequency_cm-1": 470, "symmetry": "B2u", "allowed_in": "infrared", "gruneisen_parameter": 0.95, "slope_cm-1_per_GPa": 2.9, "kinetic_energy_and_motion": "B 79%, Ge 21%"}, {"frequency_cm-1": 474, "symmetry": "B2g", "allowed_in": "Raman", "gruneisen_parameter": 0.14, "slope_cm-1_per_GPa": 0.4, "kinetic_energy_and_motion": "B 99%"}, {"frequency_cm-1": 521, "symmetry": "Au", "allowed_in": "neither Raman nor infrared", "gruneisen_parameter": 1.01, "slope_cm-1_per_GPa": 3.5, "kinetic_energy_and_motion": "B 100%"}, {"frequency_cm-1": 521, "symmetry": "B3g", "allowed_in": "Raman", "gruneisen_parameter": 1.24, "slope_cm-1_per_GPa": 4.3, "kinetic_energy_and_motion": "B 99%; stretches B–B"}, {"frequency_cm-1": 536, "symmetry": "B2u", "allowed_in": "infrared", "gruneisen_parameter": 0.62, "slope_cm-1_per_GPa": 2.2, "kinetic_energy_and_motion": "B 99%"}, {"frequency_cm-1": 539, "symmetry": "B1u", "allowed_in": "infrared", "gruneisen_parameter": 0.74, "slope_cm-1_per_GPa": 2.6, "kinetic_energy_and_motion": "B 99%"}, {"frequency_cm-1": 551, "symmetry": "Au", "allowed_in": "neither Raman nor infrared", "gruneisen_parameter": 0.77, "slope_cm-1_per_GPa": 2.8, "kinetic_energy_and_motion": "B 99%"}, {"frequency_cm-1": 573, "symmetry": "B1u", "allowed_in": "infrared", "gruneisen_parameter": 0.62, "slope_cm-1_per_GPa": 2.4, "kinetic_energy_and_motion": "B 100%"}, {"frequency_cm-1": 581, "symmetry": "Au", "allowed_in": "neither Raman nor infrared", "gruneisen_parameter": 0.67, "slope_cm-1_per_GPa": 2.6, "kinetic_energy_and_motion": "B 100%"}, {"frequency_cm-1": 584, "symmetry": "B3u", "allowed_in": "infrared", "gruneisen_parameter": 0.79, "slope_cm-1_per_GPa": 3.0, "kinetic_energy_and_motion": "B 100%"}, {"frequency_cm-1": 586, "symmetry": "B1g", "allowed_in": "Raman", "gruneisen_parameter": 0.75, "slope_cm-1_per_GPa": 2.9, "kinetic_energy_and_motion": "B 100%"}, {"frequency_cm-1": 619, "symmetry": "Ag", "allowed_in": "Raman", "gruneisen_parameter": 1.12, "slope_cm-1_per_GPa": 4.6, "kinetic_energy_and_motion": "B 98%"}, {"frequency_cm-1": 620, "symmetry": "B3g", "allowed_in": "Raman", "gruneisen_parameter": 1.04, "slope_cm-1_per_GPa": 4.2, "kinetic_energy_and_motion": "B 99%"}, {"frequency_cm-1": 626, "symmetry": "B2u", "allowed_in": "infrared", "gruneisen_parameter": 0.68, "slope_cm-1_per_GPa": 2.8, "kinetic_energy_and_motion": "B 100%"}, {"frequency_cm-1": 632, "symmetry": "B3u", "allowed_in": "infrared", "gruneisen_parameter": 0.61, "slope_cm-1_per_GPa": 2.5, "kinetic_energy_and_motion": "B 100%"}, {"frequency_cm-1": 658, "symmetry": "B3g", "allowed_in": "Raman", "gruneisen_parameter": 0.81, "slope_cm-1_per_GPa": 3.5, "kinetic_energy_and_motion": "B 98%"}, {"frequency_cm-1": 658, "symmetry": "Ag", "allowed_in": "Raman", "gruneisen_parameter": 0.74, "slope_cm-1_per_GPa": 3.2, "kinetic_energy_and_motion": "B 100%; stretches B–B"}, {"frequency_cm-1": 673, "symmetry": "B2g", "allowed_in": "Raman", "gruneisen_parameter": 1.09, "slope_cm-1_per_GPa": 4.8, "kinetic_energy_and_motion": "B 99%"}, {"frequency_cm-1": 676, "symmetry": "B1g", "allowed_in": "Raman", "gruneisen_parameter": 0.98, "slope_cm-1_per_GPa": 4.4, "kinetic_energy_and_motion": "B 97%"}, {"frequency_cm-1": 689, "symmetry": "Ag", "allowed_in": "Raman", "gruneisen_parameter": 1.07, "slope_cm-1_per_GPa": 4.8, "kinetic_energy_and_motion": "B 97%"}, {"frequency_cm-1": 705, "symmetry": "B3g", "allowed_in": "Raman", "gruneisen_parameter": 1.04, "slope_cm-1_per_GPa": 4.8, "kinetic_energy_and_motion": "B 96%"}, {"frequency_cm-1": 708, "symmetry": "Ag", "allowed_in": "Raman", "gruneisen_parameter": 0.91, "slope_cm-1_per_GPa": 4.2, "kinetic_energy_and_motion": "B 100%"}, {"frequency_cm-1": 713, "symmetry": "B3u", "allowed_in": "infrared", "gruneisen_parameter": 1.02, "slope_cm-1_per_GPa": 4.8, "kinetic_energy_and_motion": "B 100%; stretches B–B"}, {"frequency_cm-1": 728, "symmetry": "Ag", "allowed_in": "Raman", "gruneisen_parameter": 0.93, "slope_cm-1_per_GPa": 4.4, "kinetic_energy_and_motion": "B 98%"}, {"frequency_cm-1": 729, "symmetry": "B2u", "allowed_in": "infrared", "gruneisen_parameter": 1.15, "slope_cm-1_per_GPa": 5.5, "kinetic_energy_and_motion": "B 100%; stretches B–B"}, {"frequency_cm-1": 735, "symmetry": "B2g", "allowed_in": "Raman", "gruneisen_parameter": 0.86, "slope_cm-1_per_GPa": 4.1, "kinetic_energy_and_motion": "B 100%; stretches B–B"}, {"frequency_cm-1": 737, "symmetry": "B1g", "allowed_in": "Raman", "gruneisen_parameter": 0.77, "slope_cm-1_per_GPa": 3.8, "kinetic_energy_and_motion": "B 100%; stretches B–B"}, {"frequency_cm-1": 743, "symmetry": "B1g", "allowed_in": "Raman", "gruneisen_parameter": 0.8, "slope_cm-1_per_GPa": 3.9, "kinetic_energy_and_motion": "B 100%; stretches B–B"}, {"frequency_cm-1": 757, "symmetry": "B2g", "allowed_in": "Raman", "gruneisen_parameter": 0.85, "slope_cm-1_per_GPa": 4.2, "kinetic_energy_and_motion": "B 100%; stretches B–B"}, {"frequency_cm-1": 758, "symmetry": "B1u", "allowed_in": "infrared", "gruneisen_parameter": 0.83, "slope_cm-1_per_GPa": 4.1, "kinetic_energy_and_motion": "B 99%; stretches B–B"}, {"frequency_cm-1": 762, "symmetry": "Au", "allowed_in": "neither Raman nor infrared", "gruneisen_parameter": 1.15, "slope_cm-1_per_GPa": 5.8, "kinetic_energy_and_motion": "B 100%; stretches B–B"}, {"frequency_cm-1": 765, "symmetry": "B1u", "allowed_in": "infrared", "gruneisen_parameter": 0.88, "slope_cm-1_per_GPa": 4.4, "kinetic_energy_and_motion": "B 100%; stretches B–B"}, {"frequency_cm-1": 777, "symmetry": "B3g", "allowed_in": "Raman", "gruneisen_parameter": 0.7, "slope_cm-1_per_GPa": 3.6, "kinetic_energy_and_motion": "B 100%; stretches B–B"}, {"frequency_cm-1": 787, "symmetry": "B3g", "allowed_in": "Raman", "gruneisen_parameter": 0.99, "slope_cm-1_per_GPa": 5.1, "kinetic_energy_and_motion": "B 99%; stretches B–B"}, {"frequency_cm-1": 796, "symmetry": "B2g", "allowed_in": "Raman", "gruneisen_parameter": 0.9, "slope_cm-1_per_GPa": 4.7, "kinetic_energy_and_motion": "B 100%; stretches B–B"}, {"frequency_cm-1": 798, "symmetry": "B3u", "allowed_in": "infrared", "gruneisen_parameter": 0.93, "slope_cm-1_per_GPa": 4.9, "kinetic_energy_and_motion": "B 100%"}, {"frequency_cm-1": 818, "symmetry": "B2u", "allowed_in": "infrared", "gruneisen_parameter": 0.9, "slope_cm-1_per_GPa": 4.9, "kinetic_energy_and_motion": "B 100%; stretches B–B"}, {"frequency_cm-1": 821, "symmetry": "B1u", "allowed_in": "infrared", "gruneisen_parameter": 0.93, "slope_cm-1_per_GPa": 5.0, "kinetic_energy_and_motion": "B 100%; stretches B–B"}, {"frequency_cm-1": 845, "symmetry": "Au", "allowed_in": "neither Raman nor infrared", "gruneisen_parameter": 0.9, "slope_cm-1_per_GPa": 5.0, "kinetic_energy_and_motion": "B 99%; stretches B–B"}, {"frequency_cm-1": 845, "symmetry": "B2u", "allowed_in": "infrared", "gruneisen_parameter": 1.02, "slope_cm-1_per_GPa": 5.7, "kinetic_energy_and_motion": "B 98%"}, {"frequency_cm-1": 857, "symmetry": "B1u", "allowed_in": "infrared", "gruneisen_parameter": 0.99, "slope_cm-1_per_GPa": 5.6, "kinetic_energy_and_motion": "B 99%"}, {"frequency_cm-1": 869, "symmetry": "B3u", "allowed_in": "infrared", "gruneisen_parameter": 0.87, "slope_cm-1_per_GPa": 5.0, "kinetic_energy_and_motion": "B 100%; stretches B–B"}, {"frequency_cm-1": 882, "symmetry": "B3g", "allowed_in": "Raman", "gruneisen_parameter": 0.9, "slope_cm-1_per_GPa": 5.2, "kinetic_energy_and_motion": "B 99%; stretches B–B"}, {"frequency_cm-1": 883, "symmetry": "Ag", "allowed_in": "Raman", "gruneisen_parameter": 0.94, "slope_cm-1_per_GPa": 5.5, "kinetic_energy_and_motion": "B 100%; stretches B–B"}, {"frequency_cm-1": 889, "symmetry": "Au", "allowed_in": "neither Raman nor infrared", "gruneisen_parameter": 1.04, "slope_cm-1_per_GPa": 6.1, "kinetic_energy_and_motion": "B 99%; stretches B–B"}, {"frequency_cm-1": 890, "symmetry": "B2g", "allowed_in": "Raman", "gruneisen_parameter": 1.03, "slope_cm-1_per_GPa": 6.0, "kinetic_energy_and_motion": "B 100%; stretches B–B"}, {"frequency_cm-1": 892, "symmetry": "B1g", "allowed_in": "Raman", "gruneisen_parameter": 0.82, "slope_cm-1_per_GPa": 4.8, "kinetic_energy_and_motion": "B 100%; stretches B–B"}, {"frequency_cm-1": 899, "symmetry": "B3g", "allowed_in": "Raman", "gruneisen_parameter": 1.06, "slope_cm-1_per_GPa": 6.3, "kinetic_energy_and_motion": "B 99%; stretches B–B"}, {"frequency_cm-1": 901, "symmetry": "B3u", "allowed_in": "infrared", "gruneisen_parameter": 1.0, "slope_cm-1_per_GPa": 6.0, "kinetic_energy_and_motion": "B 100%; stretches B–B"}, {"frequency_cm-1": 907, "symmetry": "Ag", "allowed_in": "Raman", "gruneisen_parameter": 1.02, "slope_cm-1_per_GPa": 6.1, "kinetic_energy_and_motion": "B 99%; stretches B–B"}, {"frequency_cm-1": 918, "symmetry": "B2u", "allowed_in": "infrared", "gruneisen_parameter": 1.0, "slope_cm-1_per_GPa": 6.0, "kinetic_energy_and_motion": "B 99%; stretches B–B"}, {"frequency_cm-1": 919, "symmetry": "B1g", "allowed_in": "Raman", "gruneisen_parameter": 0.98, "slope_cm-1_per_GPa": 6.0, "kinetic_energy_and_motion": "B 99%; stretches B–B"}, {"frequency_cm-1": 931, "symmetry": "B1u", "allowed_in": "infrared", "gruneisen_parameter": 0.93, "slope_cm-1_per_GPa": 5.7, "kinetic_energy_and_motion": "B 99%; stretches B–B"}, {"frequency_cm-1": 964, "symmetry": "Ag", "allowed_in": "Raman", "gruneisen_parameter": 1.05, "slope_cm-1_per_GPa": 6.7, "kinetic_energy_and_motion": "B 99%; stretches B–B"}, {"frequency_cm-1": 967, "symmetry": "B2u", "allowed_in": "infrared", "gruneisen_parameter": 1.02, "slope_cm-1_per_GPa": 6.5, "kinetic_energy_and_motion": "B 99%; stretches B–B"}, {"frequency_cm-1": 969, "symmetry": "B3g", "allowed_in": "Raman", "gruneisen_parameter": 1.03, "slope_cm-1_per_GPa": 6.6, "kinetic_energy_and_motion": "B 99%; stretches B–B"}, {"frequency_cm-1": 976, "symmetry": "B1u", "allowed_in": "infrared", "gruneisen_parameter": 1.01, "slope_cm-1_per_GPa": 6.5, "kinetic_energy_and_motion": "B 99%; stretches B–B"}, {"frequency_cm-1": 1015, "symmetry": "Ag", "allowed_in": "Raman", "gruneisen_parameter": 1.35, "slope_cm-1_per_GPa": 9.0, "kinetic_energy_and_motion": "B 100%; stretches B–B"}, {"frequency_cm-1": 1026, "symmetry": "Au", "allowed_in": "neither Raman nor infrared", "gruneisen_parameter": 1.29, "slope_cm-1_per_GPa": 8.7, "kinetic_energy_and_motion": "B 100%; stretches B–B"}, {"frequency_cm-1": 1041, "symmetry": "B2g", "allowed_in": "Raman", "gruneisen_parameter": 1.14, "slope_cm-1_per_GPa": 7.8, "kinetic_energy_and_motion": "B 100%; stretches B–B"}, {"frequency_cm-1": 1049, "symmetry": "B2u", "allowed_in": "infrared", "gruneisen_parameter": 1.16, "slope_cm-1_per_GPa": 8.0, "kinetic_energy_and_motion": "B 100%; stretches B–B"}], "bulk_modulus_GPa": 152, "percent_change_of_axes_for_1_percent_of_volume": {"a": 0.39, "b": 0.31, "c": 0.3}}, "ground_state": {"method": "r²SCAN", "program": "dft", "energy_above_hull_meV_per_atom": 0, "magnetic_order": "none"}, "notes_on_the_results": {"notes": ["A separate calculation of its harmonic spectrum, by frozen waves, found no imaginary mode at its own wavevectors."]}, "run_times": {"this_property": ["r²SCAN relaxation in a fixed cell, 6 runs (32 atoms, 135 k-points): from 12 s (3 steps) to 26 s (5 steps) on 16 vCPUs (AMD EPYC), summing to 1.8 min.", "r²SCAN DFPT Γ-point phonons with their ground state, 3 runs (32 atoms, 72 k-points): 54 s to 1.8 min each on 16 vCPUs, summing to 3.7 min.", "Together these used 88 vCPU-minutes."]}}